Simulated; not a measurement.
{"formula": "AuPuBr6", "space_group": "C2/m", "property": "relaxed structure and formation energy", "method": {"name": "r²SCAN+rVV10", "program": "dft", "known_error": "On compounds of Pa to Cm in our tests, with or without rVV10, it missed over 50 measured formation enthalpies by 0.07 to 0.08 eV per atom and 147 volumes by 2.2% on average."}, "notes": ["A learned potential took the relaxation's first steps, and DFT finished it. No distortion of lower symmetry was looked for, except any that an order of spins or orbitals brings, so the crystal may be unstable against one.", "The values with spin–orbit coupling rest on a further run, with no atom moved and the spins started along c. All the others leave it out. With Pa to Cm we haven't tested the coupling's effect on the formation energy against measurement, and it can differ much between functionals and between programs.", "The hull is built from a list of measured and predicted phases of these elements, in the same method. Most of those were relaxed by a learned potential and then loosely by DFT, which in a few left the potential's cell as it was.", "In our tests the cohesive energies of 22 transition metals missed by 0.4 eV per atom on average, and a compound carries its elements' errors in proportion.", "In our tests the cohesive energies of Th to Cm missed by up to 1 eV per atom.", "The density takes Pu's mass number as 244.", "A label such as Br1 counts that element's sites, in the structure's order.", "The formation energy is relative to fcc Au, distorted δ-Pu (not its usual form, antiferromagnetic in r²SCAN+rVV10, unlike the real metal) and solid Br₂.", "Our list of phases has no other structure of this formula, so none was compared.", "A partly filled 5f shell has several states in r²SCAN, and a calculation can end in one that is up to 0.1 eV per atom above the lowest, with another gap and another ranking of the magnetic orders.", "The moments on plutonium are the spins alone, without the orbital moment, which opposes the spin and is usually as large or larger. The real moments on plutonium, and their order, may be quite different, or they may vanish. With five 5f electrons plutonium's real moment is about 1 μB at most, and with six it is zero, so a larger spin here doesn't mean a larger real moment.", "Plutonium has no stable isotope, so this crystal is radioactive.", "Its gap is called direct or indirect in the zone of the magnetic cell, which is twice as large as the crystal's primitive cell and folds its bands. r²SCAN puts the filled 5f levels of plutonium too high and the empty ones too low, so the real gap may be much wider than r²SCAN's, as it was by 1.5 to 2 eV in our tests of three dioxides.", "r²SCAN+rVV10 can choose the wrong magnetic order, or give one to a crystal that really has none."], "values": {"formation_energy_eV_per_atom": -0.998, "energy_above_hull_meV_per_atom": 55, "cohesive_energy_eV_per_atom": 3.05, "band_gap_eV": 0.33, "gap_is_direct": false, "least_direct_gap_eV": 0.34, "density_g_per_cm3": 6.09, "volume_Å3_per_atom": 31.39, "magnetic_order": "antiferromagnetic", "kind_of_order_is_decided_in_this_method": true, "net_moment_μB_per_formula_unit": 0.0, "formation_energy_with_spin_orbit_eV_per_atom": -1.002, "band_gap_with_spin_orbit_eV": 0.32, "dimensions_of_bonding": 1, "is_polar": false, "nearest_neighbours_Å": {"Au–Br": 2.62, "Pu–Br": 2.68}, "neighbours": {"Au": "6 Br (4 at 2.62 and 2 at 3.20 Å) [AuBr₄ square, angles 83 to 97°]", "Pu": "6 Br (2 at 2.68 and 4 at 2.79 Å) [PuBr₆ octahedron]", "Br1": "1 Pu at 2.68 Å and 1 Au at 3.20 Å", "Br2": "1 Au at 2.62 Å and 1 Pu at 2.79 Å"}, "shortest_distances_of_other_pairs_Å": {"Au–Pu": 3.73}, "lowest_mixture_of_other_formulas": [{"formula": "AuBr3", "space_group": "P2_1/c", "share_of_atoms": 0.5, "formation_energy_eV_per_atom": -0.172, "structure_is_from": "the Materials Project"}, {"formula": "PuBr3", "space_group": "C2/m", "share_of_atoms": 0.5, "formation_energy_eV_per_atom": -1.936, "structure_is_from": "the Materials Project"}], "energy_above_that_mixture_meV_per_atom": 55}, "structure": {"cell": {"a": 6.927, "b": 11.453, "c": 6.998, "beta": 115.23}, "sites": [["Au", "2a", 0, 0, 0], ["Pu", "2d", 0, 0.5, 0.5], ["Br", "4i", 0.2738, 0, 0.7295], ["Br", "8j", 0.2291, 0.1708, 0.2363]], "relaxed_in": "r²SCAN+rVV10", "before_relaxation": {"source": "a calculated one from the Alexandria database", "space_group": "C2/m", "cell": {"a": 7.404, "b": 12.334, "c": 7.459, "beta": 118.58}, "sites": [["Au", "2a", 0, 0, 0], ["Pu", "2d", 0, 0.5, 0.5], ["Br", "4i", 0.2923, 0, 0.7101], ["Br", "8j", 0.2311, 0.1577, 0.2353]]}}, "notes_on_the_results": {"notes": ["Through its 6 Br, Au shares edges with 2 Pu, and corners with 2 Pu. Through its 6 Br, Pu shares edges with 2 Au, and corners with 2 Au.", "The strongest bonds, judged by their lengths, form chains, and the shortest contact between those is Au–Br at 3.20 Å.", "Spin–orbit coupling changes the gap by at most a third, and on average narrows the direct gaps by under a third of the least one, so the bands are taken not to be inverted by it."]}, "run_times": {"relaxation_and_ground_state": ["The learned potential PET-OMat, first guess at the structure, which DFT may not use (8 atoms): 8 s on 4 vCPUs (AMD EPYC).", "r²SCAN+rVV10 single point, 4 runs (8 atoms, spin-polarised): from 41 s (84 k-points, light settings) to 73 s (36 k-points) on 4 vCPUs (Intel Xeon), summing to 3.5 min.", "r²SCAN+rVV10 single point, 21 runs (spin-polarised): from 17 s (8 atoms, 96 k-points, light settings) to 9.7 min (32 atoms, 54 k-points) on 16 vCPUs (Intel Xeon), summing to 22 min.", "r²SCAN+rVV10 single point (32 atoms, 90 k-points, spin-polarised): 15 min on 32 vCPUs (Intel Xeon).", "r²SCAN+rVV10 relaxation, 8 runs (spin-polarised): from 54 s (8 atoms, 84 k-points, 2 steps) to 19 min (32 atoms, 54 k-points, 13 steps) on 16 vCPUs, summing to 43 min.", "r²SCAN+rVV10 relaxation, 3 runs (32 atoms, spin-polarised): from 4.2 min (54 k-points, 2 steps) to 27 min (54 k-points, 12 steps) on 32 vCPUs (AMD EPYC), summing to 46 min.", "r²SCAN+rVV10 single point with band energies, 3 runs (16 atoms, spin-polarised): from 47 s (32 k-points, bands at 11 k-points) to 1.7 min (96 k-points, bands at 93 k-points) on 16 vCPUs (Intel Xeon), summing to 3.9 min.", "r²SCAN+rVV10+SOC single point with band energies, 2 runs (16 atoms, 32 k-points): 5.8 min (bands at 11 k-points) and 31 min (with a search for the band edges over many further k-points) on 16 vCPUs (Intel Xeon).", "Together these used 61 vCPU-hours."]}}